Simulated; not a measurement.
{"formula": "Ba4YRu3O12", "space_group": "Cm", "property": "Mössbauer parameters", "of": {"nucleus": "99Ru"}, "method": {"name": "r²SCAN", "program": "dft", "known_error": "In our tests its isomer shifts missed 11 measured ones by 0.06 mm/s on average, of a range of 1.9."}, "notes": ["The parameters are for atoms at rest. Velocities are for the γ ray of 89.4 keV. The coupling is eQVzz, for the excited level's tabulated quadrupole moment Q of +231 mb (Stone, IAEA, INDC(NDS)-0833, 2021). A site's number counts its element's sites in the structure's order.", "The hyperfine field rests on the calculated magnetic order, leaves out its orbital and dipolar parts, which can be as large, and isn't given as a value. In our tests on two oxides, with parallel spins, it was 0.9 and 2.9 times the measured one.", "The isomer shift is against Ru metal, from the density at the nucleus by a straight line that is fitted to the measured shifts of 11 sites. Four of those are complex ions, which we calculated in salts of our own choice. We haven't compared this nucleus's calculated couplings with measured ones.", "The gradients are those of the magnetic state, whose order, uneven filling of the orbitals or slight distortion can give a site a gradient or an asymmetry that the structure's symmetry forbids.", "The gradient at Ru depends on how its open d shell is filled, which spin–orbit coupling, left out here, can change. In our tests on four salts of Fe with nearly degenerate d orbitals, the splittings were mostly 1.6 to 3 times too large.", "The remaining notes are on the crystal's structure and ground state.", "The crystal's structure is within 0.1 Å of space group C2/m.", "r²SCAN can choose the wrong magnetic order, or give one to a crystal that really has none."], "caution": "The crystal's structure or ground state is in some doubt; see the notes after the results.", "structure": {"cell": {"a": 10.228, "b": 5.876, "c": 10.216, "beta": 108.63}, "sites": [["Ba", "2a", 0, 0, 0], ["Ba", "2a", 0.1566, 0, 0.4605], ["Ba", "2a", 0.414, 0, 0.243], ["Ba", "2a", 0.5739, 0, 0.7069], ["Y", "2a", 0.2866, 0, 0.8531], ["Ru", "2a", 0.6956, 0, 0.0932], ["Ru", "2a", 0.7858, 0, 0.3516], ["Ru", "2a", 0.8778, 0, 0.6128], ["O", "2a", 0.073, 0, 0.7093], ["O", "2a", 0.5, 0, 0.9974], ["O", "2a", 0.6786, 0, 0.49], ["O", "2a", 0.895, 0, 0.2155], ["O", "4b", 0.1664, 0.2639, 0.2288], ["O", "4b", 0.2304, 0.2646, 0.9782], ["O", "4b", 0.3431, 0.2644, 0.727], ["O", "4b", 0.4079, 0.2694, 0.4763]], "relaxed_in": "r²SCAN", "starting_structure": "a guess, made by putting other elements into another crystal's structure, and relaxing or resizing it with learned potentials"}, "values": {"sites": {"Ru1": {"isomer_shift_mm_per_s": -0.05, "quadrupole_coupling_mm_per_s": -0.57, "Vzz_1e21_V_per_m2": -7.39, "asymmetry": 0.24, "Vzz_axis": "at 61° to its shortest bond (to O)", "contact_hyperfine_field_T": null}, "Ru2": {"isomer_shift_mm_per_s": -0.26, "quadrupole_coupling_mm_per_s": 1.29, "Vzz_1e21_V_per_m2": 16.6, "asymmetry": 0.09, "Vzz_axis": "at 44° to its shortest bond (to O)", "contact_hyperfine_field_T": null}, "Ru3": {"isomer_shift_mm_per_s": -0.02, "quadrupole_coupling_mm_per_s": -0.45, "Vzz_1e21_V_per_m2": -5.85, "asymmetry": 0.04, "Vzz_axis": "at 58° to its shortest bond (to O)", "contact_hyperfine_field_T": null}}, "mean_isomer_shift_mm_per_s": -0.11}, "ground_state": {"method": "r²SCAN", "program": "dft", "energy_above_hull_meV_per_atom": 5, "magnetic_order": "antiferromagnetic"}, "notes_on_the_results": {"notes": ["At Ru1 the calculation gives a contact hyperfine field of size 39.4 T.", "At Ru2 the calculation gives a contact hyperfine field of size 19.2 T.", "At Ru3 the calculation gives a contact hyperfine field of size 39.4 T.", "By Löwdin's projections, Ru1's d orbitals hold 6.11 electrons, and dxy + dx²−y² − (dxz + dyz)/2 − dz² is −0.20, with z along the axis of Vzz; Ru2's d orbitals hold 6.36 electrons, and dxy + dx²−y² − (dxz + dyz)/2 − dz² is +0.50, with z along the axis of Vzz; Ru3's d orbitals hold 6.09 electrons, and dxy + dx²−y² − (dxz + dyz)/2 − dz² is −0.16, with z along the axis of Vzz. These counts move charge from anions to cations, so they compare only between sites with like neighbours, and to about 0.03 electron. A positive imbalance makes Vzz more positive, but uneven p orbitals, which aren't counted, often outweigh it.", "The remaining notes are on the crystal's structure and ground state.", "The crystal's relaxation began in space group R-3m with 20 atoms in the primitive cell, and didn't keep that symmetry.", "Without a U, the gap in r²SCAN of a compound with moments on an open d shell can be several times too narrow.", "The ground state leaves out spin–orbit coupling, which is strong on Ru, and can change or remove the moments, and with them the order and any gap."]}, "run_times": {"this_property": ["r²SCAN single point with electric field gradients (40 atoms, 80 k-points, spin-polarised): 2.4 min on 16 vCPUs (AMD EPYC).", "r²SCAN single point (40 atoms, 80 k-points, spin-polarised): 2.7 min on 16 vCPUs (AMD EPYC).", "Together these used 81 vCPU-minutes."]}}